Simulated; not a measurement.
{"formula": "Rb2Sc4O7", "space_group": "P-31m", "property": "spin–orbit splittings at the band edges", "method": {"name": "r²SCAN with spin–orbit coupling", "program": "dft", "known_error": "In our tests on 11 semiconductors with no atom heavier than tellurium, r²SCAN's split-off energies were typically 5% under the measured ones (in Carrier and Wei, arXiv:cond-mat/0403409), while its gaps are usually too narrow, and its spin splittings have had only one test against measurement (Sakano et al., arXiv:1205.3005)."}, "notes": ["The bands, and so the gap, were made self-consistent with spin–orbit coupling, with no atom moved.", "The crystal has an inversion, which with time reversal keeps every level twofold, so no band's spins are split.", "The remaining notes are on the crystal's structure and ground state.", "The gap in r²SCAN is typically 20 to 30% too narrow, by our tests."], "values": {"r²SCAN_gap_without_the_coupling_eV": 4.83, "r²SCAN_gap_with_the_coupling_eV": 4.83, "valence_top_at": "L", "conduction_bottom_at": "M", "valence_spin_splitting_meV": 0, "valence_spin_splitting_coefficient_α_eV_Å": 0, "conduction_spin_splitting_meV": 0, "conduction_spin_splitting_coefficient_α_eV_Å": 0}, "structure": {"cell": {"a": 5.51, "c": 7.219}, "sites": [["Rb", "2c", "1/3", "2/3", 0], ["Sc", "2d", "1/3", "2/3", 0.5], ["Sc", "2e", 0, 0, 0.2717], ["O", "1a", 0, 0, 0], ["O", "6k", 0.352, 0, 0.3389]], "relaxed_in": "r²SCAN", "starting_structure": "a calculated one from the Open Quantum Materials Database"}, "ground_state": {"method": "r²SCAN", "program": "dft", "energy_above_hull_meV_per_atom": 31, "magnetic_order": "none"}, "notes_on_the_results": {"notes": ["Without the coupling, neither edge is a threefold level that lies clear of the other bands, so no split-off energy is given."]}, "run_times": {"this_property": ["r²SCAN+SOC single point with band energies (13 atoms, 4×4×4 k-mesh, with a search for the band edges over many further k-points): 4 s on 16 vCPUs (AMD EPYC)."]}}